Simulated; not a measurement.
{"formula": "Zr2FeSb", "space_group": "P2_1/m", "property": "Mössbauer parameters", "of": {"nucleus": "121Sb"}, "method": {"name": "r²SCAN", "program": "dft", "known_error": "In our tests its isomer shifts missed 16 measured ones by 0.5 mm/s on average, and its quadrupole couplings missed 83 measured ones of various elements, three of them Sb's, by 10% in the median."}, "notes": ["The parameters are for atoms at rest. Velocities are for the γ ray of 37.13 keV. The coupling is eQVzz, for the ground level's tabulated quadrupole moment Q of −543 mb (Stone, IAEA, INDC(NDS)-0833, 2021).", "The hyperfine field rests on the calculated magnetic order, leaves out its orbital and dipolar parts, and isn't given as a value. At Sb in Pd₂MnSb it was 15% too large (Phys. Rev. C 13, OSTI 7362589).", "The isomer shift is against InSb, from the density at the nucleus by a straight line that is fitted to the measured shifts of 16 sites. In our tests that line put InSb itself at +0.47 mm/s, and not at zero. How well it ranks similar crystals hasn't been tested.", "Spin–orbit coupling is left out, which can move the gradients at and beside Sb. In our tests it moved some heavy elements' by next to nothing, and Bi's in Bi₂Se₃ by over half.", "The gradients are those of the magnetic state, whose order, uneven filling of the orbitals or slight distortion can give a site a gradient or an asymmetry that the structure's symmetry forbids.", "Where the asymmetry is near 1, the signs and Vzz's axis say little.", "The remaining notes are on the crystal's structure and ground state.", "r²SCAN puts the magnetic metals Cr, Fe and Co too low in energy beside many of their compounds, so one that has been made can seem unstable, most of all where that element is among its competing phases.", "r²SCAN can give a metal moments that are too large, or that the real one lacks, and can choose the wrong order."], "structure": {"cell": {"a": 5.711, "b": 3.861, "c": 7.844, "beta": 109.74}, "sites": [["Zr", "2e", 0.179, 0.25, 0.4066], ["Zr", "2e", 0.7539, 0.25, 0.9437], ["Fe", "2e", 0.1167, 0.25, 0.79], ["Sb", "2e", 0.6201, 0.25, 0.2871]], "relaxed_in": "r²SCAN", "starting_structure": "a calculated one from the Alexandria database"}, "values": {"sites": {"Sb": {"isomer_shift_mm_per_s": 2.11, "quadrupole_coupling_mm_per_s": -1.06, "Vzz_1e21_V_per_m2": 2.42, "asymmetry": 0.83, "Vzz_axis": "at 89° to its shortest bond (to Fe)", "contact_hyperfine_field_T": null}}}, "ground_state": {"method": "r²SCAN", "program": "dft", "energy_above_hull_meV_per_atom": 139, "magnetic_order": "antiferromagnetic"}, "notes_on_the_results": {"notes": ["At Sb the calculation gives a contact hyperfine field of size 13.3 T.", "By Löwdin's projections, Sb's valence shell holds 1.52 s and 3.86 p electrons, of which the p orbital along the axis of Vzz holds 1.28 electrons, and the two across it 1.29 each on average. These counts move charge from anions to cations, so they compare only between sites with like neighbours, and to about 0.03 electron. In our tests an imbalance of under 0.2 electron followed the gradient poorly. In a few test crystals an s electron was worth about −19 mm/s of shift, and a p electron +1."]}, "run_times": {"this_property": ["r²SCAN single point with electric field gradients, 2 runs (16 atoms, spin-polarised): 3.1 min (320 k-points) and 4.2 min (594 k-points) on 16 vCPUs (Intel Xeon).", "r²SCAN single point (16 atoms, 320 k-points, spin-polarised): 4.1 min on 16 vCPUs (Intel Xeon).", "Together these used 3.0 vCPU-hours."]}}